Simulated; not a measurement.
{"formula": "Fr2NaInSb2", "space_group": "Ibam", "property": "relaxed structure and formation energy", "method": {"name": "r²SCAN+rVV10", "program": "dft", "known_error": "On compounds with a large volume per atom in our tests, it missed measured formation enthalpies by 0.06 eV per atom and volumes by 1.7% on average."}, "notes": ["A learned potential took the relaxation's first steps, and DFT finished it. No distortion of lower symmetry was looked for, except any that an order of spins or orbitals brings, so the crystal may be unstable against one.", "The values with spin–orbit coupling rest on a further run, with no atom moved. All the others leave it out.", "The hull is built from a list of measured and predicted phases of these elements, in the same method. Most of those were relaxed by a learned potential and then loosely by DFT, which in a few left the potential's cell as it was.", "Our list of phases has no other structure of this formula, so none was compared.", "Nearly all the compounds of Fr from which the hull is built are copies of like elements' compounds, so a missing competing phase is likelier than usual.", "Francium has no stable isotope, so this crystal is radioactive.", "Without spin–orbit coupling, a narrow gap in r²SCAN+rVV10 of a compound of Sb, Te, Hg or Tl can be too wide as well as too narrow.", "With spin–orbit coupling a gap in r²SCAN+rVV10 is usually too narrow, so it needn't be nearer the real one than the gap without."], "values": {"formation_energy_eV_per_atom": -0.613, "energy_above_hull_meV_per_atom": 0, "band_gap_eV": 1.0, "gap_is_direct": false, "least_direct_gap_eV": 1.13, "density_g_per_cm3": 5.78, "volume_Å3_per_atom": 39.59, "magnetic_order": "none", "formation_energy_with_spin_orbit_eV_per_atom": -0.619, "band_gap_with_spin_orbit_eV": 0.84, "least_direct_gap_with_spin_orbit_eV": 0.97, "dimensions_of_bonding": 3, "is_polar": false, "nearest_neighbours_Å": {"In–Sb": 2.92, "Na–Sb": 3.21, "Fr–Sb": 3.87}, "neighbours": {"Fr": "5 Sb at 3.87 to 4.11 Å, 2 Na at 3.94 Å, 2 In at 4.07 Å and 4 Fr (2 at 4.54 and 2 at 4.56 Å) [1 more Sb at 4.65 Å]", "Na": "4 Sb at 3.21 Å, 2 Na at 3.67 Å, 2 In at 3.70 Å and 4 Fr at 3.94 Å", "In": "4 Sb at 2.92 Å, 2 In at 3.67 Å, 2 Na at 3.70 Å and 4 Fr at 4.07 Å", "Sb": "2 In at 2.92 Å, 2 Na at 3.21 Å and 5 Fr at 3.87 to 4.11 Å [1 more Fr at 4.65 Å]"}, "lowest_mixture_of_other_formulas": [{"formula": "Fr3InSb2", "space_group": "Ibam", "share_of_atoms": 0.667, "formation_energy_eV_per_atom": -0.546, "structure_is_by_analogy": true}, {"formula": "Na3InSb2", "space_group": "P2_1/c", "share_of_atoms": 0.333, "formation_energy_eV_per_atom": -0.513, "structure_is_from": "the Materials Project"}], "energy_above_that_mixture_meV_per_atom": -78}, "structure": {"cell": {"a": 7.401, "b": 17.483, "c": 7.344}, "sites": [["Fr", "8j", 0.2323, 0.1738, 0], ["Na", "4a", 0, 0, 0.25], ["In", "4b", 0.5, 0, 0.25], ["Sb", "8j", 0.2178, 0.4086, 0]], "relaxed_in": "r²SCAN+rVV10", "before_relaxation": {"source": "a guess, made by putting other elements into another crystal's structure, with its cell estimated from like compounds, by learned potentials and a fit to DFT's volumes", "space_group": "Ibam", "cell": {"a": 7.488, "b": 17.455, "c": 7.489}, "sites": [["Fr", "8j", 0.2364, 0.1714, 0], ["Na", "4a", 0, 0, 0.25], ["In", "4b", 0.5, 0, 0.25], ["Sb", "8j", 0.218, 0.4075, 0]]}}, "notes_on_the_results": {"notes": ["The formation energy is relative to bcc Fr (a calculated form, as the solid has never been made), bcc Na, fcc In and rhombohedral Sb.", "The relaxed crystal is itself among the listed phases, one built by analogy with a form of Cs₂NaInSb₂.", "No moments survive from a start with parallel spins.", "The band gap is indirect, from the zone-boundary point k = (0, 1, 0) to a point near k = (0.39, 0.22, 0.38). The least direct gap lies at Γ. Here k is in the reciprocal axes of the conventional cell."]}, "run_times": {"relaxation_and_ground_state": ["The learned potential PET-MAD, first guess at the structure, which DFT may not use (12 atoms): 9 s on 4 vCPUs (AMD EPYC).", "r²SCAN+rVV10 single point, 2 runs (12 atoms): 52 s (16 k-points) and 2.0 min (3×3×3 k-mesh, spin-polarised) on 4 vCPUs (Intel Xeon).", "r²SCAN+rVV10 relaxation, 2 runs (12 atoms): 49 s (75 k-points, 2 steps) and 2.1 min (36 k-points, 7 steps) on 16 vCPUs (Intel Xeon).", "r²SCAN+rVV10 single point with band energies, 2 runs (12 atoms, 3×3×3 k-mesh): 25 s (bands at 27 k-points) and 26 s (bands at 47 k-points) on 16 vCPUs (Intel Xeon).", "r²SCAN+rVV10 single point with band energies (12 atoms, 3×3×3 k-mesh, bands at 17 k-points): 86 s on 4 vCPUs (Intel Xeon).", "r²SCAN+rVV10+SOC single point with band energies, 2 runs (12 atoms, 16 k-points): 83 s (bands at 11 k-points) and 33 min (with a search for the band edges over many further k-points) on 16 vCPUs (Intel Xeon).", "Together these used 10 vCPU-hours."]}}